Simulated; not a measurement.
{"formula": "Zr6ON2", "space_group": "Pnnm", "property": "surface energy and work function", "of": {"face": "(0 1 0)", "termination": "3 Zr, with ON2 at 0.93 Å beneath it as cut"}, "method": {"name": "r²SCAN on a slab", "program": "dft", "known_error": "In our r²SCAN tests, work functions were 0.2 eV too low on average and up to 0.7 (37 faces of 16 crystals), and five elements' mean surface energies within 21% of measurement; compounds' are untested."}, "notes": ["The surface stress is rough: in our test on one face of a metal, it went from 0.8 to 1.9 N/m with the mesh and the thickness.", "The cut breaks 46.9 Zr–Zr (3.19 to 3.29 Å), 7.8 Zr–N (2.31 Å) and 3.9 Zr–O (2.27 Å) bonds per nm², for the two new faces together.", "The slab is bare and stoichiometric. A learned potential (PET-OMat) chose its cut and starting positions, from which r²SCAN relaxed it. A reconstruction may have been missed, and no other thickness was tried."], "structure": {"cell": {"a": 5.198, "b": 5.662, "c": 9.851}, "sites": [["Zr", "4g", 0.2396, 0.3345, 0], ["Zr", "8h", 0.2515, 0.8352, 0.17], ["O", "2a", 0, 0, 0], ["N", "4f", 0, 0.5, 0.1643]], "relaxed_in": "r²SCAN", "starting_structure": "a calculated one from the Alexandria database", "slab": {"atoms": 36, "thickness_A": 11.3, "surface_cell": {"a": 5.2, "b": 9.85, "gamma": 90.0}}}, "values": {"surface_energy_J_per_m2": 2.37, "work_function_eV": 3.3, "tensile_surface_stress_averaged_over_directions_N_per_m": 1.7, "outer_atoms_move_out_from_slab_middle_A": {"Zr": -0.23}}, "ground_state": {"method": "r²SCAN", "program": "dft", "energy_above_hull_meV_per_atom": 35, "magnetic_order": "none"}, "run_times": {"this_property": ["The learned potential PET-OMat, first guess at the structure, which DFT may not use (18 atoms): 13 s on 4 vCPUs (AMD EPYC).", "The learned potential PET-OMat, screening and relaxations of candidate slabs, 4 runs (at most 112 atoms): from 58 s (1 face) to 8.4 min (15 faces) on 16 vCPUs, summing to 12 min.", "r²SCAN relaxation in a fixed cell, 3 runs (cell with vacuum): from 61 s (36 atoms, 49 k-points, 5 steps) to 1.8 min (72 atoms, 25 k-points, 6 steps) on 16 vCPUs (AMD EPYC), summing to 4.5 min.", "r²SCAN relaxation in a fixed cell (36 atoms, 28 k-points, cell with vacuum, 6 steps): 5.0 min on 4 vCPUs (Intel Xeon Platinum 8124M).", "r²SCAN single point, 3 runs (cell with vacuum): from 88 s (72 atoms, 40 k-points) to 2.7 min (72 atoms, 64 k-points) on 16 vCPUs (AMD EPYC), summing to 5.8 min.", "r²SCAN single point, 5 runs: from 51 s (18 atoms, 770 k-points) to 2.8 min (36 atoms, 448 k-points) on 4 vCPUs, summing to 9.7 min.", "Together these used 7.0 vCPU-hours.", "These runs were for 4 cuts of its faces together."]}}